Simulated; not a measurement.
{"formula": "Sr2UMoO6", "space_group": "P2_1/c", "property": "band gap", "method": {"name": "HSE06, without phonons or spin–orbit coupling", "program": "dft", "known_error": "We have no test on such magnets, and in our tests on four magnetic dioxides of actinides HSE06 missed the measured gap by 0.3 eV on average."}, "notes": ["The least direct gap is taken within one spin.", "HSE06's band edges were sought on its k-mesh, at points where the ground state's bands lie at or near their edges, and where its own levels pointed to a narrower gap. So a place that symmetry doesn't fix is usually taken from those bands, and is only rough.", "Spin–orbit coupling, which is left out, splits a partly filled f shell, and may change this gap markedly.", "An atomic sphere holds only a third to three quarters of a 4d or 5d ion's spin.", "Coordinates of k are in the reciprocal axes of the conventional cell.", "The remaining notes are on the crystal's structure and ground state.", "The ground state's moments on uranium are the spins alone, without the orbital moments that spin–orbit coupling brings. The real moments on uranium, and their order, may be quite different, or they may vanish.", "The gap in r²SCAN+U may be too narrow, but a U on Mo or W can also open a gap in a crystal that is really a metal.", "r²SCAN+U can choose the wrong magnetic order, or give one to a crystal that really has none."], "caution": "Some of these results are doubtful; see the notes after them.", "structure": {"cell": {"a": 5.855, "b": 5.929, "c": 10.139, "beta": 125.04}, "sites": [["Sr", "4e", 0.2605, 0.039, 0.7512], ["U", "2a", 0, 0, 0], ["Mo", "2d", 0.5, 0, 0.5], ["O", "4e", 0.1665, 0.026, 0.2514], ["O", "4e", 0.257, 0.7093, 0.0464], ["O", "4e", 0.3356, 0.2103, 0.0429]], "relaxed_in": "r²SCAN+U (U = 1 eV on uranium and 2.7 eV on Mo)", "starting_structure": "a calculated one from the Alexandria database"}, "values": {"band_gap_eV": 2.46, "gap_type": "between opposite spins", "valence_top_at": "zone-boundary point k = (0.5, 0.5, −0.5)", "conduction_bottom_at": "zone-boundary point k = (0, 0.5, 0.5)", "least_direct_gap_eV": 2.6, "least_direct_gap_at": "near k = (0.26, 0.24, −0.24)", "band_gap_with_spin_orbit_eV": null, "sizes_of_the_largest_moments_within_atomic_spheres_μB": {"Mo": 1.69, "U": 0.96}}, "ground_state": {"method": "r²SCAN+U", "program": "dft", "energy_above_hull_meV_per_atom": 0, "band_gap_eV": 2.23, "band_gap_with_spin_orbit_eV": 2.07, "magnetic_order": "ferromagnetic"}, "notes_on_the_results": {"notes": ["The valence top is in the majority spin, and the conduction bottom in the other.", "HSE06 can hold up moments and open a false gap in a compound of a 4d or 5d metal that is really a metal, as many ruthenates and molybdates are.", "HSE06 with spin–orbit coupling isn't set up here for magnets. The change that the coupling makes in r²SCAN+U would leave a gap of 2.30 eV, but what it does to this partly filled shell there needn't hold in HSE06.", "The remaining notes are on the crystal's structure and ground state.", "The lowest calculated mixture of competing phases rests on the fitted energy of Mo, with which that metal's compounds are usually off by 0.1 eV for each of its atoms, and seldom by over 0.3. Alloys and other metal-rich compounds of Mo are left out in r²SCAN+U, and one of them might lower the mixture."]}, "run_times": {"this_property": ["HSE06 single point with band energies, 2 runs (20 atoms, 24 k-points, bands at 8 k-points, spin-polarised): 3.6 to 4.5 min each on 16 vCPUs (AMD EPYC).", "PBEsol+U single point, 2 runs (20 atoms, 8 k-points, spin-polarised): 19 s each on 4 vCPUs (Intel Xeon).", "PBEsol+U search for the lowest filling of the orbitals (20 atoms, 8 k-points, spin-polarised, light settings): 2.0 min on 4 vCPUs (Intel Xeon).", "Together these used 2.3 vCPU-hours."]}}